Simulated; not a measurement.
{"formula": "YTiIr2Al", "space_group": "I-4m2", "property": "Mössbauer parameters", "of": {"nucleus": "193Ir"}, "method": {"name": "r²SCAN", "program": "dft", "known_error": "These runs use's own PAW data, which differ from the ground state's."}, "notes": ["Spin–orbit coupling is left out, which can move the gradients at and beside Ir. In our tests it moved some heavy elements' by next to nothing, and Bi's in Bi₂Se₃ by over half."], "values": {"sites": {"Ir": {"isomer_shift_mm_per_s": 2.21, "quadrupole_splitting_mm_per_s": -5.0, "Vzz_1e21_V_per_m2": -30.5, "asymmetry": 0.63, "Vzz_axis": "along c (towards a neighbouring Ir)"}}}, "structure": {"cell": {"a": 4.021, "c": 11.392}, "sites": [["Y", "2a", 0, 0, 0], ["Ti", "2c", 0, 0.5, 0.25], ["Ir", "4e", 0, 0, 0.3852], ["Al", "2d", 0, 0.5, 0.75]], "relaxed_in": "r²SCAN", "starting_structure": "a calculated one from the Alexandria database"}, "ground_state": {"method": "r²SCAN", "program": "dft", "energy_above_hull_meV_per_atom": 25, "magnetic_order": "none"}, "notes_on_the_results": {"notes": ["The parameters are for atoms at rest. Velocities are for the γ ray of 73 keV. The splitting has the sign of eQVzz, for the ground level's tabulated quadrupole moment Q of +751 mb (Stone, IAEA, INDC(NDS)-0833, 2021).", "By Löwdin's projections in the DFT code, Ir's d orbitals hold 8.12 electrons, and dxy + dx²−y² − (dxz + dyz)/2 − dz² is +0.13, with z along the axis of Vzz. These counts move charge from anions to cations, so they compare only between sites with like neighbours, and to about 0.03 electron. A positive imbalance makes Vzz more positive, but uneven p orbitals, which aren't counted, often outweigh it.", "The isomer shift is against Ir metal, from the density at the nucleus by a straight line that is fitted to the measured shifts of 7 sites. So few sites make the known error itself unsure, and five of them are complex ions, which we calculated in salts of our own choice."]}, "run_times": {"this_property": ["r²SCAN single point with electric field gradients (5 atoms, 4,000 k-points): 74 s on 4 vCPUs (Intel Xeon).", "r²SCAN single point with electric field gradients on a coarser k-mesh as a check (5 atoms, 2,048 k-points): 22 s on 4 vCPUs (Intel Xeon).", "r²SCAN single point (5 atoms, 864 k-points): 15 s on 4 vCPUs (AMD EPYC).", "Together these used 7.4 vCPU-minutes."]}}